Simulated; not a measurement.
{"formula": "CsBaAcCl6", "space_group": "P-31c", "property": "orbital make-up of the electronic states", "method": {"name": "r²SCAN+rVV10, with Löwdin's projections of the states", "program": "our DFT code", "known_error": "In our tests on 61 crystals, our DFT code and VASP agreed within 0.05 eV on a centre and 1 point on a share nine times in ten, but another choice of orbitals often changes a share by 10 to 60% of itself, and typically moves a centre by 0.1 eV, or by 0.3 for an early metal's d and 0.7 for a metal's p."}, "notes": ["Our DFT code projects the states on free atoms' orbitals, made orthogonal by Löwdin's method, and our own script averages over energy, so counts and shares are approximate.", "A shell's centre is the mean energy of the middle 80% of its filled states, over all its element's atoms, and its marks are the means around their 10% and 90% points. Its count includes its share of the bonds, so a formally empty shell has one too.", "Energies are from the valence-band top, and states are counted down to −12 eV, or −17 for Cs 5p, Ba 5p, Ac 6d and Cl 3p. A shell may have gaps between its marks, so its centre is a mean and needn't be a level. Weight in a distant band can pull a mark far out, and the centre too.", "The shares of the highest filled and the lowest empty state are means over any states that are degenerate with them. Those within 0.3 eV can differ, since a flatter band nearby can outweigh that state.", "The empty d shell of Ba is projected on for the shares, and not for the counts.", "The empty d shell of Cs isn't projected on, so the other atoms' shares take in part of that weight.", "The d shells of Ba and Ac are wide enough to take in part of the neighbours' states, so their weight in the filled states can be too high.", "The f shell of Ac is empty in the free atom, so its count is mixed in from other states, and its weight in the filled states depends much on the projection.", "These states are calculated without spin–orbit coupling, which would split Ba 5p and Cs 5p.", "The remaining notes are on the crystal's structure and ground state.", "The gap of a halide in r²SCAN+rVV10 is typically 25 to 35% too narrow, by our tests."], "caution": "Some of these results are doubtful; see the notes after them.", "values": {"filled_shells": {"Cs 5p": {"electrons_per_atom": 6.0, "centre_eV": -5.45, "lower_mark_eV": -5.5, "upper_mark_eV": -5.3}, "Ba 5p": {"electrons_per_atom": 6.0, "centre_eV": -10.1, "lower_mark_eV": -10.7, "upper_mark_eV": -10.0}, "Ac 6d": {"electrons_per_atom": 1.6, "centre_eV": null, "lower_mark_eV": null, "upper_mark_eV": -0.7}, "Ac 5f": {"electrons_per_atom": 0.5, "centre_eV": -0.54, "lower_mark_eV": -6.1, "upper_mark_eV": -0.1}, "Cl 3p": {"electrons_per_atom": 5.6, "centre_eV": -0.64, "lower_mark_eV": -1.3, "upper_mark_eV": -0.1}}, "shares_within_0.3_eV_of_the_valence_band_top_percent": {"Cl 3p": 96, "Ac 5f": 1, "Ba 5d": 1, "the rest": 2}, "shares_within_0.3_eV_of_the_conduction_band_bottom_percent": {"Ac 6d": 5, "Ba 5d": 2, "Cl 3p": 2, "Ac 5f": 1, "the rest": 90}, "shares_of_the_highest_filled_state_percent": {"Cl 3p": 98, "Ac 5f": 1, "Ba 5d": 1, "the rest": 1}, "shares_of_the_lowest_empty_state_percent": {"Ac 6d": 3, "Ba 5d": 1, "Ac 5f": 1, "the rest": 95}}, "structure": {"cell": {"a": 8.037, "c": 12.946}, "sites": [["Cs", "2b", 0, 0, 0], ["Ba", "2c", "1/3", "2/3", 0.25], ["Ac", "2d", "2/3", "1/3", 0.25], ["Cl", "12i", 0.0164, 0.3811, 0.6298]], "relaxed_in": "r²SCAN+rVV10", "starting_structure": "a calculated one from the Alexandria database"}, "ground_state": {"method": "r²SCAN+rVV10", "program": "our DFT code", "energy_above_hull_meV_per_atom": 154, "magnetic_order": "none"}, "notes_on_the_results": {"notes": ["Part of Ac 6d lies far down, among the s bands, which pull its lower mark down to −12.9 eV, and can pull its centre too, which comes out at −3.37 eV, so neither is given as a value.", "The highest energy at which Cs 5p holds most of the states is −5.42 eV, and the next band begins 3.90 eV above that. The highest energy at which Ba 5p holds most of the states is −10.02 eV, and the next band begins 4.50 eV above that.", "The rest of the states lies in shells that aren't named, such as most elements' outer s, or in no orbital, as between the atoms. At the conduction-band bottom it is so large that the named shells are a poor description. Most metals' empty p shells aren't projected on, so their neighbours' counts and shares take in part of that weight.", "The remaining notes are on the crystal's structure and ground state.", "The crystal lies 154 meV per atom above another structure of this formula, one from our own calculations in space group P-6."]}, "run_times": {"this_property": ["Our DFT code, r²SCAN+rVV10 single point with density of states, 2 runs (18 atoms, 48 k-points, 320-point k-mesh for the density of states): 57 to 70 s each on 16 vCPUs (Intel Xeon).", "Of these, the runs added for the analysis of the shells (methods run: r²SCAN+rVV10) used 19 vCPU-minutes.", "Of these, the runs added for the analysis of the band edges (methods run: r²SCAN+rVV10) used 15 vCPU-minutes.", "A calculation may also rest on runs that weren't added for it."]}}